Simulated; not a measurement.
{"material": "amorphous SiO₂/largely crystalline HfO₂ with an oxide layer of 75% P and 25% Dy", "family": "dipole layers between amorphous silica and largely crystalline hafnia", "design": {"dopant": "Dy", "codopant": "P", "share": 75}, "added_cations_1e14_per_cm2": {"Dy": 1.81, "P": 5.44}, "method": "Learned potentials made this structure. NEP89 quenched the two films, and PET-MAD relaxed them, and then, with every mass set to 25 u, melted the middle of the stack at 5000 K, held it at 3200 K for 4.5 ps, cooled it to 1400 K in 9 ps and then to 100 K, and relaxed it. r²SCAN in our DFT code at 500 eV (PAW, Γ point, dipole correction) then relaxed it for up to 12 steps, towards 0.12 eV/Å. Atoms tagged 0 stayed where the potentials put them, and those tagged 2 moved as one body. The undoped stacks' and crystalline oxides' values were calculated beforehand in our DFT code, with the same PAW files. A threshold shift is the vacuum step of a blank, which is the same stack with a layer of HfO₂, less this stack's. The learned potential is poor for open 4f shells, so it melted Y in place of Dy, and only the DFT relaxation tells the two apart. There Dy is trivalent, with its 4f electrons held in the core, so their levels are left out of the gap. In trials with P alone, no chain of bonds joined the silica to the hafnia in 3 of 16 cells. The shift of such a cell is that of two separate faces with the oxide between them, and not of a bonded gate stack.", "check_against_measurements": "This method missed its check: for six elements, differences between mean shifts were 0.32 V off, where 0.25 was allowed and predicting no change gives 0.44. That supports a large change's direction, and not its size. The other quantities are unchecked. Measured with Dy alone, in other stacks: about −0.25 V from a 1 nm cap, of which an unknown share reached the interface (Van Elshocht et al., Journal of Vacuum Science and Technology B 27, 209, 2009). No measured shift was compared for P.", "limits": "There is no silicon channel, gate metal or fixed charge, and the layer was put at the interface by hand. The potentials have no explicit long-range electrostatics. PET-MAD's energies favour large dipoles more than r²SCAN's do, so it probably exaggerates differences between layers. The slab's free faces can set its gap. The melt's height is fixed by an assumed volume for each oxide, which the added thickness mostly repeats.", "note": "This is one small glass. Its step scatters from glass to glass by 0.6 to 1.2 V, depending on the layer, so only the mean of many is a prediction. A state's shares are as our DFT code divides it among the atoms, and another division would give other shares.", "caution": "Some of these results are doubtful; see the notes after them.", "zero_of_the_shifts": "The blank only adds HfO₂ to HfO₂, which should shift nothing, yet its vacuum step lies 0.26 ± 0.05 V from that of the stack with no layer, for an unknown cause. So the zero of these shifts is unsure by about that much, and those from the blank were mostly more negative than the measured ones.", "threshold_shift_of_all_cells_V": {"mean": -0.463, "standard_error": 0.103, "cells": 126, "mean_from_the_stack_with_no_layer": -0.189}, "r2SCAN": {"vacuum_step_hafnia_less_silica_eV": -1.52, "slab_gap_eV": 4.259, "highest_filled_state_shares": {"O": 0.96, "Si": 0.03, "Hf": 0.01, "P": 0.01, "Dy": 0.0}, "lowest_empty_state_shares": {"O": 0.4, "Si": 0.0, "Hf": 0.6, "P": 0.0, "Dy": 0.0}, "threshold_shift_V": -0.31, "largest_force_left_eV_per_angstrom": 0.305, "dopants": {"Dy": {"effective_coordination_number": 4.33, "oxygen_bond_angstrom": 2.205, "share_of_its_oxygens_on_Si": 0.22, "share_of_its_oxygens_on_Hf": 0.33}, "P": {"effective_coordination_number": 3.89, "oxygen_bond_angstrom": 1.539, "share_of_its_oxygens_on_Si": 0.26, "share_of_its_oxygens_on_Hf": 0.48}}, "Si_O_Si_bridges": 41, "oxygens_on_one_Si": 14, "O_O_bonds": 0}, "structure_from_the_learned_potentials": {"cell_angstrom": [10.5, 10.5, 30.0], "elements": "O O Si O O Si O O O O Si Si O Si O O Si Si Si O Si O O O Si Si O O O O Si Si O O O O Si O O O O O Si O Si Si O Si O O O O Si O O O O O O O O Si O Si Si Si O O Si O O O O O Hf O O O O O O Hf Hf Hf Hf O Hf Hf O O O O O O O Hf O Hf O O O O O O Hf O Hf Hf O O Hf O Hf O O O O O Hf Hf Hf O O Hf O O O Hf O O O Hf Hf O O Hf O O O O Hf Hf O O P O O Dy O P P P O O O Dy O O O O O O O P P O O O O O", "tags": "10011100110111100111001010010100011010000001010000110001011001111111010121122121211112211111222221211221122211222122111111112222111221221211222211111111111111111111111111", "positions_angstrom": [[1.897, 4.41, 9.529], [4.109, 6.675, 7.446], [1.584, 4.051, 7.97], [1.093, 1.026, 13.187], [7.47, 5.68, 10.783], [2.06, 3.248, 10.657], [2.352, 7.379, 5.693], [8.678, 5.124, 7.587], [5.253, 0.901, 10.187], [8.846, 3.321, 9.72], [1.629, 8.667, 6.414], [8.655, 5.998, 11.806], [3.381, 7.521, 10.074], [2.265, 8.623, 9.552], [7.769, 9.294, 12.883], [1.655, 8.47, 8.04], [7.398, 9.168, 8.503], [4.262, 7.201, 11.372], [8.114, 10.105, 11.478], [5.394, 1.957, 12.715], [3.836, 0.393, 6.271], [2.869, 3.189, 7.502], [2.448, 3.868, 12.083], [0.127, 3.354, 7.805], [2.126, 3.935, 13.691], [7.943, 5.652, 6.223], [7.91, 9.407, 5.403], [0.599, 8.266, 13.156], [6.96, 10.434, 7.583], [1.053, 8.39, 10.538], [5.672, 6.67, 7.866], [6.789, 10.482, 5.962], [5.194, 10.15, 5.721], [2.932, 10.046, 9.868], [0.607, 3.338, 14.038], [5.534, 3.272, 6.628], [10.469, 8.544, 11.685], [0.074, 8.82, 5.926], [6.182, 8.06, 8.562], [6.534, 6.389, 6.535], [7.602, 4.289, 5.35], [2.514, 9.981, 6.02], [3.943, 3.288, 6.272], [3.065, 2.149, 10.061], [9.007, 8.393, 6.128], [4.087, 4.096, 17.488], [3.984, 0.674, 7.877], [2.973, 6.073, 6.44], [8.116, 2.613, 7.253], [3.692, 1.853, 5.518], [0.593, 2.591, 10.716], [1.872, 5.509, 14.067], [9.042, 3.619, 8.101], [3.614, 4.779, 5.618], [7.008, 1.477, 5.317], [4.901, 5.739, 11.242], [8.846, 6.849, 5.576], [3.257, 3.18, 14.508], [9.694, 4.752, 11.734], [8.65, 8.45, 7.727], [5.913, 5.393, 8.834], [3.807, 0.844, 9.481], [7.482, 1.093, 11.402], [9.689, 3.231, 11.145], [6.031, 1.854, 11.271], [6.087, 4.976, 10.39], [9.4, 7.357, 11.384], [6.107, 3.383, 10.63], [7.038, 2.917, 6.087], [7.695, 9.461, 10.04], [1.665, 5.462, 7.192], [3.075, 0.916, 18.881], [0.385, 6.078, 24.676], [9.09, 2.605, 20.991], [2.311, 4.035, 20.593], [8.025, 7.819, 22.668], [5.304, 0.824, 22.863], [2.48, 8.314, 15.769], [8.069, 2.568, 24.622], [6.252, 0.632, 19.803], [0.379, 2.578, 24.681], [5.135, 9.626, 19.288], [5.378, 4.44, 20.526], [9.045, 5.627, 16.676], [7.872, 7.913, 14.283], [0.378, 9.581, 24.683], [6.777, 4.319, 24.249], [7.972, 7.724, 20.542], [8.525, 1.375, 18.289], [6.204, 1.677, 16.161], [6.241, 9.02, 17.568], [9.301, 6.219, 21.054], [8.025, 4.317, 22.664], [8.069, 9.564, 24.628], [5.304, 4.324, 22.859], [1.527, 7.829, 24.254], [0.054, 0.826, 22.865], [2.192, 0.44, 20.722], [2.775, 7.835, 22.667], [4.125, 2.896, 21.115], [8.967, 5.076, 18.533], [8.025, 0.816, 22.669], [5.304, 7.827, 22.861], [1.422, 2.306, 20.689], [7.125, 2.841, 17.333], [0.052, 7.829, 22.867], [4.189, 2.574, 23.148], [6.775, 7.819, 24.252], [1.369, 4.405, 18.694], [3.929, 4.267, 19.091], [1.525, 0.829, 24.257], [8.074, 6.063, 24.622], [9.44, 2.573, 23.151], [6.847, 3.372, 19.537], [5.628, 2.572, 24.676], [2.82, 9.58, 24.627], [7.988, 6.265, 13.259], [6.889, 5.775, 20.559], [8.499, 4.491, 20.348], [2.334, 7.433, 20.613], [1.118, 7.159, 14.676], [9.403, 2.337, 12.53], [9.67, 7.03, 15.145], [8.111, 0.948, 20.292], [2.776, 4.327, 22.663], [2.826, 6.079, 24.617], [2.823, 2.582, 24.625], [9.442, 6.073, 23.15], [3.473, 8.936, 18.043], [2.978, 0.275, 16.457], [6.134, 8.285, 20.185], [9.438, 9.576, 23.154], [6.774, 0.819, 24.254], [3.875, 9.685, 20.926], [5.632, 6.072, 24.673], [4.192, 6.076, 23.145], [1.404, 5.838, 21.005], [0.054, 4.324, 22.865], [4.049, 6.008, 21.019], [1.302, 9.212, 20.572], [1.53, 4.326, 24.252], [4.188, 9.576, 23.152], [5.627, 9.572, 24.68], [2.775, 0.833, 22.67], [2.593, 1.438, 17.519], [1.146, 1.76, 17.412], [3.549, 2.567, 17.097], [4.633, 1.528, 14.581], [5.812, 7.915, 14.275], [0.006, 1.922, 13.627], [2.45, 9.253, 16.968], [7.568, 8.381, 17.239], [7.425, 7.018, 16.449], [2.12, 6.819, 18.614], [9.74, 9.984, 11.501], [9.858, 0.489, 16.76], [0.67, 5.91, 16.768], [3.626, 7.5, 12.937], [1.016, 9.515, 17.379], [4.353, 9.88, 13.741], [5.601, 4.227, 17.107], [9.712, 1.406, 14.852], [8.425, 8.054, 18.475], [1.751, 5.579, 17.817], [4.814, 8.54, 13.291], [8.814, 9.63, 20.853], [8.337, 9.26, 16.203], [8.331, 3.919, 16.178], [5.359, 8.419, 11.786], [2.998, 5.184, 16.918]]}, "structure_after_r2SCAN": {"cell_angstrom": [10.5, 10.5, 30.0], "elements": "O O Si O O Si O O O O Si Si O Si O O Si Si Si O Si O O O Si Si O O O O Si Si O O O O Si O O O O O Si O Si Si O Si O O O O Si O O O O O O O O Si O Si Si Si O O Si O O O O O Hf O O O O O O Hf Hf Hf Hf O Hf Hf O O O O O O O Hf O Hf O O O O O O Hf O Hf Hf O O Hf O Hf O O O O O Hf Hf Hf O O Hf O O O Hf O O O Hf Hf O O Hf O O O O Hf Hf O O P O O Dy O P P P O O O Dy O O O O O O O P P O O O O O", "tags": "10011100110111100111001010010100011010000001010000110001011001111111010121122121211112211111222221211221122211222122111111112222111221221211222211111111111111111111111111", "positions_angstrom": [[1.913, 4.416, 9.516], [4.109, 6.675, 7.446], [1.584, 4.051, 7.97], [1.338, 1.288, 13.257], [7.45, 5.793, 10.75], [2.015, 3.239, 10.622], [2.352, 7.379, 5.693], [8.678, 5.124, 7.587], [5.23, 0.931, 10.143], [8.809, 3.363, 9.716], [1.629, 8.667, 6.414], [8.527, 5.996, 11.915], [3.155, 7.418, 10.042], [2.144, 8.617, 9.566], [7.495, 9.461, 12.721], [1.655, 8.47, 8.04], [7.398, 9.168, 8.503], [4.1, 7.172, 11.301], [8.037, 10.254, 11.415], [5.246, 1.958, 12.625], [3.836, 0.393, 6.271], [2.869, 3.189, 7.502], [2.34, 3.912, 12.034], [0.127, 3.354, 7.805], [1.978, 4.193, 13.6], [7.943, 5.652, 6.223], [7.91, 9.407, 5.403], [0.669, 8.589, 13.121], [6.96, 10.434, 7.583], [0.83, 8.437, 10.456], [5.672, 6.67, 7.866], [6.789, 10.482, 5.962], [5.194, 10.15, 5.721], [2.906, 9.998, 9.89], [0.536, 3.468, 14.089], [5.534, 3.272, 6.628], [10.388, 8.662, 11.719], [0.074, 8.82, 5.926], [6.182, 8.06, 8.562], [6.534, 6.389, 6.535], [7.602, 4.289, 5.35], [2.514, 9.981, 6.02], [3.943, 3.288, 6.272], [2.998, 2.097, 10.075], [9.007, 8.393, 6.128], [3.508, 4.128, 16.933], [3.984, 0.674, 7.877], [2.973, 6.073, 6.44], [8.116, 2.613, 7.253], [3.692, 1.853, 5.518], [0.536, 2.624, 10.649], [1.52, 5.742, 13.744], [9.042, 3.619, 8.101], [3.614, 4.779, 5.618], [7.008, 1.477, 5.317], [4.854, 5.768, 11.209], [8.846, 6.849, 5.576], [3.213, 3.648, 14.435], [9.573, 4.758, 11.782], [8.65, 8.45, 7.727], [5.913, 5.393, 8.834], [3.769, 0.807, 9.477], [7.468, 1.263, 11.316], [9.647, 3.256, 11.135], [5.964, 1.923, 11.22], [6.073, 5.04, 10.391], [9.301, 7.424, 11.773], [6.081, 3.457, 10.643], [7.038, 2.917, 6.087], [7.706, 9.528, 10.011], [1.665, 5.462, 7.192], [2.92, 1.035, 18.591], [-0.177, 6.276, 24.215], [8.547, 2.81, 20.531], [1.79, 4.241, 20.137], [7.463, 8.017, 22.206], [4.742, 1.022, 22.401], [2.41, 8.233, 15.568], [7.507, 2.765, 24.161], [5.758, 0.831, 19.392], [-0.183, 2.776, 24.22], [4.636, 9.825, 18.925], [4.82, 4.63, 19.994], [8.512, 5.646, 16.165], [7.554, 8.019, 14.022], [-0.184, 9.778, 24.221], [6.215, 4.516, 23.788], [7.446, 7.91, 20.114], [8.029, 1.436, 17.901], [5.546, 1.62, 15.909], [5.617, 9.051, 17.179], [8.754, 6.39, 20.597], [7.463, 4.514, 22.203], [7.507, 9.762, 24.167], [4.742, 4.521, 22.398], [0.965, 8.027, 23.792], [-0.508, 1.024, 22.404], [1.694, 0.643, 20.273], [2.213, 8.033, 22.205], [3.602, 3.107, 20.658], [8.45, 5.334, 18.044], [7.463, 1.013, 22.208], [4.742, 8.024, 22.4], [0.932, 2.496, 20.252], [6.556, 2.844, 16.95], [-0.51, 8.026, 22.405], [3.627, 2.772, 22.687], [6.213, 8.017, 23.791], [0.783, 4.439, 18.259], [3.384, 4.364, 18.562], [0.963, 1.026, 23.795], [7.512, 6.261, 24.161], [8.878, 2.771, 22.69], [6.33, 3.551, 19.051], [5.066, 2.77, 24.215], [2.258, 9.778, 24.166], [7.674, 6.145, 13.289], [6.354, 5.96, 20.045], [7.958, 4.685, 19.85], [1.823, 7.652, 20.09], [0.818, 7.316, 14.564], [9.492, 2.32, 12.518], [9.322, 7.335, 14.868], [7.612, 1.109, 19.901], [2.214, 4.524, 22.202], [2.264, 6.276, 24.156], [2.261, 2.779, 24.164], [8.88, 6.27, 22.689], [2.83, 8.963, 17.98], [2.538, 0.211, 16.254], [5.615, 8.498, 19.846], [8.876, 9.773, 22.693], [6.212, 1.016, 23.792], [3.356, 9.843, 20.547], [5.07, 6.27, 24.212], [3.63, 6.273, 22.684], [0.887, 6.065, 20.52], [-0.508, 4.521, 22.404], [3.5, 6.176, 20.509], [0.777, 9.437, 20.058], [0.968, 4.524, 23.79], [3.626, 9.774, 22.691], [5.065, 9.769, 24.219], [2.213, 1.03, 22.209], [2.17, 1.38, 17.298], [0.688, 1.439, 17.496], [2.821, 2.606, 16.669], [4.065, 1.599, 14.284], [5.512, 8.08, 14.131], [0.095, 2.021, 13.629], [2.038, 9.173, 16.694], [6.991, 8.512, 16.865], [6.978, 7.112, 16.145], [1.492, 6.874, 18.12], [9.65, 10.096, 11.552], [9.393, 0.36, 16.564], [0.111, 5.866, 16.297], [3.421, 7.472, 12.817], [0.524, 9.262, 16.771], [3.933, 9.937, 13.497], [5.047, 4.213, 16.637], [9.79, 1.369, 14.762], [7.891, 8.4, 18.1], [1.174, 5.599, 17.378], [4.5, 8.62, 13.13], [8.332, 9.806, 20.46], [7.717, 9.401, 15.804], [7.799, 3.889, 15.808], [5.104, 8.481, 11.645], [2.41, 5.248, 16.458]]}, "notes_on_the_results": {"known_limit": "Where our DFT code holds a lanthanide's 4f shell in the core, it uses pslibrary's PAW files with an added f projector. That projector was set by agreement with VASP, so a repeat in VASP isn't wholly independent. "}, "run_times": ["melt and quench of 2 cells with the learned potential PET-MAD, 64 runs (170 atoms): 3,767 to 6,128 s each on 4 vCPUs (AMD EPYC).", "r²SCAN relaxation in our DFT code, 128 runs (170 atoms): 126 to 942 s each on 16 vCPUs (AMD EPYC, Intel Xeon).", "HSE06 single point in our DFT code, 4 runs (170 atoms): 458 to 932 s each on 16 vCPUs (AMD EPYC, Intel Xeon)."]}